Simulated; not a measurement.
{"material": "amorphous Hf₅₀Zr₂₇Al₁₃Nb₁₀ oxide", "family": "amorphous high-κ oxides", "design": {"base": "Hf", "second": "Al", "second_percent": 13, "third": "Nb", "third_percent": 10, "fourth": "Zr", "fourth_percent": 27, "nitrogen": 0}, "nominal_atomic_percent": {"Al": 4.36, "Hf": 16.75, "Nb": 3.35, "O": 66.5, "Zr": 9.05}, "method": "The learned potential PET-MAD-S 1.6 cooled 6 melts of about 101 atoms (starting temperature 4300 to 4500 K) at 94 to 99 K/ps, with its pressure corrected to DFT's, to 45% of their starting temperature, and then to 300 K in a few ps. r²SCAN+rVV10 then relaxed each glass's atoms and volume at 0 K. Springs kept the hot anions from pairing. So fast a quench leaves more disorder than a real glass has, and the composition may really crystallise or unmix. VASP then calculated the cells in r²SCAN+rVV10 at one k-point, without spin. A cell counts as relaxed if no force is over 0.15 eV/Å. A learned potential proposes how the ions follow a strain or a field, and directions in which it slides are pinned. That can leave one cell's modulus a fifth too high. The moduli are Voigt's averages, an upper bound. Neighbours are counted within 1.32 times the cation's usual distance to its three nearest anions, and their means are over the cations. The mean bond length averages each kind of bond's median. The formation energy is from the elements' crystals and molecules, whose runs had their own cutoff and k-meshes, with no correction. The electrons' responses are plain r²SCAN's. The spectrum is of independent electrons on a finer mesh, with the empty bands raised by HSE06's shift. Tauc's line is fitted where α is 30,000 to 200,000 per cm, and no gap is given where it ends well below the cells' lowest transitions. The index is at 633 nm, from ε∞ in a finite field, with that spectrum's dispersion.", "check_against_measurements": {"summary": "Against measurements on dense films and bulk glasses of oxides and oxynitrides, this method's mean error, and its root-mean-square error in a change, were: density 1% low and 5% (45 cases); Young's modulus 18% low and 21% (29 cases); index 1% high and 3% (34 cases); dielectric constant κ 3% low and 37% (76 cases); Tauc gap 13% low and 23% (31 cases, and 1 with no value). Over amorphous materials of all sorts, they were 1% high and 2% for 50 bond lengths, and 1% high and 13% for 53 coordination numbers. No formation energy or thermal conductivity was compared.", "properties": {"density": {"bar": "met", "least_change_taken_as_resolved": "12%"}, "Young's modulus": {"bar": "missed, with an error in a change of 21% (23% among films), against a bar of 11% and 64% for predicting no change", "least_change_taken_as_resolved": "26%"}, "refractive index": {"bar": "missed, with an error in a change of 4.1% among films, against a bar of 3.5% and 19% for predicting no change", "least_change_taken_as_resolved": "7%"}, "dielectric constant κ": {"bar": "missed, with an error in a change of 37% (45% among films), against a bar of 15% and 90% for predicting no change", "least_change_taken_as_resolved": "57%"}, "Tauc gap": {"bar": "missed, with an error in a change of 23%, against a bar of 9% and 39% for predicting no change", "least_change_taken_as_resolved": "26%"}, "mean bond length": {"bar": "missed, with an error in a change of 2.7% among films, against a bar of 2% and 22% for predicting no change", "least_change_taken_as_resolved": "4%"}, "mean coordination number": {"bar": "missed, with an error in a change of 13% (15% among films), against a bar of 10% and 69% for predicting no change", "least_change_taken_as_resolved": "17%"}}}, "density_g_per_cm3": {"mean": 7.177, "standard_error": 0.036, "cells": 6}, "youngs_modulus_gpa": {"mean": 135.945, "standard_error": 2.528, "cells": 6}, "refractive_index": {"mean": 2.089, "standard_error": 0.005, "cells": 4}, "static_dielectric_constant": {"mean": 17.925, "standard_error": 0.769, "cells": 4}, "tauc_gap_ev": {"mean": 4.637, "standard_error": 0.088, "cells": 4}, "mean_coordination": {"mean": 6.148, "standard_error": 0.039, "cells": 6}, "mean_bond_length_angstrom": {"mean": 2.069, "standard_error": 0.002, "cells": 6}, "formation_energy_ev_per_atom": {"mean": -3.552, "standard_error": 0.005, "cells": 6}, "reuss_lower_bound_on_youngs_modulus_gpa": 115.051, "neighbours": {"Al": {"O": {"number": 4.769, "median_distance_angstrom": 1.821}}, "Hf": {"O": {"number": 6.451, "median_distance_angstrom": 2.102}}, "Nb": {"O": {"number": 5.8, "median_distance_angstrom": 1.977}}, "O": {"Al": {"number": 0.308, "median_distance_angstrom": 1.821}, "Hf": {"number": 1.633, "median_distance_angstrom": 2.102}, "Nb": {"number": 0.288, "median_distance_angstrom": 1.977}, "Zr": {"number": 0.868, "median_distance_angstrom": 2.126}}, "Zr": {"O": {"number": 6.364, "median_distance_angstrom": 2.126}}}, "spectrum": {"note": "Near and below the gap it includes the defect states that so fast a quench leaves.", "photon_energy_ev": [3.6, 4.1, 4.6, 5.1, 5.6, 6.1, 6.6, 7.1, 7.6], "epsilon_2": [0.0, 0.0, 0.02, 0.224, 0.77, 1.581, 2.628, 3.64, 4.512]}, "notes_on_the_results": {"remarks": ["HSE06's highest filled and lowest empty levels at Γ, which may be a defect's, lie 4.27, 4.79, 4.38, 4.40 eV apart in the cells. It puts the six levels on each side of the gap 1.12 eV further apart, on average, than r²SCAN does.", "Tauc's line is fitted to the cells' mean r²SCAN spectrum of independent electrons, raised by that much, where α is 30,000 to 200,000 cm⁻¹. α first reaches 10,000 cm⁻¹ at 4.90 eV and 100,000 cm⁻¹ at 5.70 eV.", "The cells' own indices are 2.081, 2.085, 2.102, 2.089, and those cells' mean density is 7.147 g/cm³."]}, "run_times": ["melt and quench on the learned potential PET-MAD-S 1.6 (with VASP's single points, to correct its pressure), 6 runs (99 to 102 atoms): 5,184 to 6,758 s each on 4 vCPUs (AMD EPYC, Intel Xeon).", "r²SCAN+rVV10 relaxation in VASP, 6 runs (99 to 102 atoms): 415 to 1,597 s each on 16 vCPUs (AMD EPYC, Intel Xeon).", "r²SCAN response to a field in VASP, 4 runs (101 to 102 atoms): 1,409 to 2,681 s each on 16 vCPUs (AMD EPYC, Intel Xeon).", "r²SCAN+rVV10 force constants in VASP, 4 runs (101 to 102 atoms): 497 to 867 s each on 16 vCPUs (AMD EPYC).", "r²SCAN+rVV10 elastic constants in VASP, 6 runs (99 to 102 atoms): 1,110 to 1,604 s each on 16 vCPUs (AMD EPYC).", "HSE06 levels in VASP, 4 runs (101 to 102 atoms): 192 to 294 s each on 16 vCPUs (AMD EPYC, Intel Xeon).", "r²SCAN optical spectrum in VASP, 4 runs (101 to 102 atoms): 712 to 1,448 s each on 16 vCPUs (AMD EPYC, Intel Xeon)."]}